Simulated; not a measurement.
{"property": "adsorption energy", "adsorbate": "Ta(NtBu)(NEt2)3", "adsorbate_name": "(tert-butylimido)tris(diethylamido)tantalum", "adsorbate_formula": "C16H39N4Ta", "surface": "bare β-Ga₂O₃(010)", "series": ["Adsorption of compounds of Ta on bare β-Ga₂O₃(010), changing the ligands", "Adsorption of Ta(NtBu)(NEt2)3 on bare oxides, changing the oxide", "Adsorption of Ta(NtBu)(NEt2)3 on β-Ga₂O₃(010), changing how the surface is ended"], "definition": "The energy of the slab with one adsorbate, less those of the relaxed clean slab and the free adsorbate, so that a negative one means binding. It has no zero-point, thermal or spin–orbit term.", "method": "Plane-wave PAW DFT, with a dipole correction and Gaussian smearing of 0.01 eV, extrapolated to none. r²SCAN+rVV10 relaxed the slabs at a cutoff of 570 eV with the Γ point. rev-vdW-DF2, RPBE-D3, HSE06-D3 and ωB97M-V are self-consistent single points on those structures, at 510 eV (570 for ωB97M-V). D3 is the dftd3 library's, with zero damping for RPBE and Becke–Johnson damping for HSE06. The free adsorbate is in a box, at Γ, relaxed from a conformer that the learned potential OrbMol chose. The DFT code's cutoffs are the middle of a smooth edge, and its single points have its search for lower electronic states. The slab's runs have no spin, and that with the adsorbate was tested for a magnetic state.", "slab": "The slab was cut from the bulk crystal, with 6 planes, of which the lowest 2 are held. Its back is bare and relaxed. Its pattern was then repeated in a wider cell. Its cell has 72 Ga and 108 O, and one adsorbate on one side, which is 0.49 per nm².", "search": "The learned potential PET-MAD with D3 and another learned potential proposed poses from 240 starts and 48 further moves. DFT took a few steps in 10 trials, and went on to relax 1. The search was for the whole molecule, and didn't look for its reactions, whose products may lie much lower. Starts were put in contact, so a barrier may lie between the gas and a structure here.", "known_errors": "Against 25 measured energies of small molecules on bare MgO, TiO₂ and ZnO, r²SCAN+rVV10 passed our check. It missed them by 0.12 eV on average (20% of their mean), always binding too strongly, and changes between like cases by 0.08 eV (23%). The other methods' errors in the energies were 9% in rev-vdW-DF2, 17% in RPBE-D3, 24% in HSE06-D3 and 19% in ωB97M-V. None of those adsorbates had Ta, so this case counts as unchecked. In 76 adsorptions of molecules on silicon and, less often, its oxide and nitride, mostly weak ones, the mean differences from our values corrected to CCSD(T) were 8% (0.05 eV) for r²SCAN+rVV10, 10% for rev-vdW-DF2, 12% for ωB97M-V, 15% for RPBE-D3 and 17% for HSE06-D3. In 70 random cases, two searches that were at least as thorough as this one differed by over 0.05 eV in five (by up to 1.2 eV, or about 50%), and in a sixth only one of them found a minimum with the molecule whole. So a lower structure is missed in a few per cent or more. In 25 cases, 1.3 to 2 times the area moved the energy by 0.02 eV on average (1%), and 0.19 at most. In 27 cases on nine crystalline faces, a slab half as thick again moved it by 0.01 eV on average (1%) and 0.08 at most, but on rutile TiO₂(110) the thickness moved it by up to 0.3 eV (12%).", "notes": ["The energies here count from a higher, metastable form."], "adsorption_energy_eV": {"r²SCAN+rVV10": -4.09, "rev-vdW-DF2": -3.23, "RPBE-D3": -3.01, "HSE06-D3": -4.03, "ωB97M-V": -4.21}, "agreement": "The 5 functionals agree on the sign. They span 1.20 eV, or 29% of r²SCAN+rVV10's value.", "log10_of_the_desorption_rate_per_s": {"about": "Only an estimate, which takes the binding energy for the barrier. Its prefactor of 1e16 per second is assumed, and could be off by two or three powers of ten. Each 0.1 eV of error in the energy is about another, and r²SCAN+rVV10 mostly binds too strongly, so the true rate is probably higher, and may lie outside the range. A reaction may come first.", "150 °C": {"r²SCAN+rVV10": -33, "range_over_the_functionals": [-34, -20]}, "300 °C": {"r²SCAN+rVV10": -20, "range_over_the_functionals": [-21, -10]}}, "in_r²SCAN+rVV10": {"geometry": {"about": "A bond here is a distance within 0.4 Å of the sum of two covalent radii, or 0.3 Å with H.", "binding": "Its Ta is bonded to 1 O of the surface; 2 of its N are each bonded to 1 Ga of the surface.", "bonds_to_the_surface": {"adsorbate Ta (which had bonds to 4 N) to surface O (which had bonds to 2 Ga)": {"ang": [2.27], "bond_index_ICOBI": [0.33]}, "adsorbate N (which had bonds to 2 C and 1 Ta) to surface Ga (which had bonds to 3 O)": {"ang": [2.02, 2.02], "bond_index_ICOBI": [0.57, 0.56]}}, "height_of_its_lowest_C_over_the_outermost_O_ang": 1.95, "its_most_changed_bonds_free_and_adsorbed_ang": {"Ta–N": [[1.984, 2.186], [2.015, 2.177], [2.0, 1.974], [1.782, 1.794]], "C–N": [[1.459, 1.516], [1.46, 1.502], [1.458, 1.488], [1.457, 1.485]], "C–H": [[1.092, 1.105], [1.092, 1.104], [1.101, 1.09], [1.1, 1.091]]}, "largest_move_in_the_slab_but_for_H_ang": {"Ga": 0.56}, "shortest_distance_to_its_periodic_images_ang": 5.89}, "parts_of_the_energy_eV": {"straining_the_slab": 1.24, "straining_the_adsorbate": 2.22, "between_its_periodic_images_without_the_slab": -0.01, "joining_the_two_in_those_shapes": -7.54}, "rVV10's_term_within_the_whole_eV": -1.36, "bader_charges_e": {"net_on_the_adsorbate's_atoms": 0.38, "at_its_closest_bonds_before_and_after": {"adsorbate Ta (which had bonds to 4 N)": [2.5, 2.53], "surface O (which had bonds to 2 Ga)": [-1.24, -1.34], "adsorbate N (which had bonds to 2 C and 1 Ta)": [-1.24, -1.24], "surface Ga (which had bonds to 3 O)": [1.85, 1.87]}}, "dipole_of_the_free_adsorbate_debye": 1.63, "shift_of_the_vacuum_level_on_adsorption_eV": -1.39, "structure": {"about": "In Å, from the slab's nearest atom, with z along the outward normal.", "cell_ang": [[14.71, 0.0, 0.0], [-4.411, 14.015, 0.0], [0.0, 0.0, 32.0]], "adsorbate": ["Ta -1.25 -1.56 2.41", "C -1.76 0.37 5.93", "C -1.79 -1.13 5.57", "C -0.71 -1.87 6.38", "C -3.15 -1.71 5.99", "N -1.58 -1.29 4.15", "H -0.78 0.79 5.72", "H -1.97 0.51 6.99", "H -2.51 0.91 5.36", "H -0.86 -1.70 7.45", "H 0.29 -1.53 6.12", "H -0.77 -2.94 6.19", "H -3.21 -2.77 5.72", "H -3.98 -1.18 5.52", "H -3.27 -1.63 7.07", "C 0.29 2.72 2.15", "C -0.65 1.56 2.44", "N -0.10 0.25 2.01", "C 1.30 0.04 2.52", "C 1.47 0.15 4.02", "H 0.78 2.62 1.17", "H 1.14 2.78 2.84", "H -0.24 3.67 2.22", "H -1.58 1.72 1.89", "H -0.88 1.52 3.51", "H 1.96 0.75 2.01", "H 1.62 -0.96 2.19", "H 1.25 1.15 4.39", "H 2.52 -0.06 4.26", "H 0.84 -0.57 4.54", "C 2.05 -3.63 2.97", "C 0.87 -3.64 2.00", "N -0.42 -3.34 2.63", "C -0.76 -4.29 3.68", "C -0.85 -5.73 3.19", "H 2.98 -3.64 2.39", "H 2.04 -4.50 3.62", "H 2.04 -2.74 3.60", "H 0.87 -4.62 1.51", "H 1.04 -2.91 1.20", "H -0.04 -4.23 4.50", "H -1.73 -3.99 4.10", "H 0.12 -6.11 2.85", "H -1.19 -6.38 4.00", "H -1.56 -5.84 2.36", "C -4.01 -3.95 1.92", "C -4.22 -2.58 2.52", "N -3.38 -1.50 1.94", "C -3.85 -0.22 2.60", "C -5.23 0.32 2.24", "H -4.50 -4.72 2.52", "H -2.95 -4.20 1.86", "H -4.55 -3.97 0.95", "H -4.00 -2.61 3.59", "H -5.27 -2.32 2.39", "H -3.81 -0.41 3.68", "H -3.12 0.56 2.38", "H -5.46 1.13 2.92", "H -5.23 0.76 1.24", "H -6.02 -0.43 2.34"], "nearest_atoms_of_the_slab": ["Ga 0.00 0.00 0.00", "Ga -3.64 -1.09 -0.03", "Ga -3.24 -4.97 -0.39", "O -0.65 -1.70 0.23", "O 1.77 0.40 -0.23", "Ga -0.41 3.79 -0.39", "O -6.65 -3.97 -0.02", "O -2.00 3.06 0.00", "O -1.62 -4.23 -0.09", "Ga -0.18 -5.40 -0.46", "O -3.23 0.64 -0.03", "O 1.22 -6.41 -0.04", "O 3.06 -4.20 -0.02", "O 3.06 2.72 -0.02", "O -4.26 -4.10 -1.63", "Ga -6.79 -0.48 -0.46", "O -5.40 -1.66 -0.17", "O 0.64 2.87 -1.59", "O 0.16 5.39 -0.03", "O -6.61 2.94 -0.02", "O -3.72 -6.60 -0.04", "Ga -5.93 -3.07 -1.51", "Ga 2.25 -3.56 -1.52", "O 0.44 -4.01 -1.59", "O -5.90 0.51 -1.79", "Ga 3.21 -0.75 -0.50", "Ga 2.33 1.85 -1.52", "Ga -5.81 2.32 -1.52"]}}, "orbital_levels_from_the_vacuum_eV": {"about": "A thin slab's edges differ from a thick crystal's, and may be those of either face. An empty level within 1.2 eV of the vacuum is left out.", "r²SCAN+rVV10": {"clean_slab_over_the_whole_zone": {"highest_filled": -6.42, "lowest_empty": -4.49}, "free_adsorbate": {"highest_filled": -4.75}, "with_the_adsorbate_on_the_mesh": {"highest_filled": -5.04, "lowest_empty": -3.06, "shares_of_those_on_the_adsorbate": [0.0, 0.03]}}, "HSE06": {"clean_slab_over_the_whole_zone": {"highest_filled": -7.19, "lowest_empty": -4.09}, "free_adsorbate": {"highest_filled": -5.36}, "with_the_adsorbate_on_the_mesh": {"highest_filled": -5.62, "lowest_empty": -2.69, "shares_of_those_on_the_adsorbate": [0.96, 0.03]}}}, "runs_below": "They are those on the slab with its adsorbate, and any that ran out of memory. The references' had like inputs, and are left out with their warnings. The first steps were stopped after six on purpose, which the DFT code can call a failure.", "run_times": ["relaxations with a learned potential, and not DFT (240 atoms): 91 s on one shared H100.", "search for poses with the learned potential PET-MAD-S 1.6.0 and D3 (240 atoms): 4,606 s on 16 vCPUs (AMD EPYC).", "r²SCAN+rVV10 first steps from several poses in the DFT code, 3 runs (240 atoms): 1,316 to 3,060 s each on 8 vCPUs (AMD EPYC, Intel Xeon).", "r²SCAN+rVV10 relaxation (240 atoms): 968 s on 8 vCPUs (Intel Xeon).", "r²SCAN+rVV10 single point (240 atoms): 499 s on 16 vCPUs (AMD EPYC).", "rev-vdW-DF2 and RPBE single points (240 atoms): 200 s on 8 vCPUs (Intel Xeon).", "HSE06 single point (240 atoms): 1,436 s on 16 vCPUs (Intel Xeon).", "run in the DFT code that needed more memory: 2,504 s on 16 vCPUs (Intel Xeon).", "ωB97M-V single point (240 atoms): 1,389 s on 32 vCPUs (AMD EPYC)."]}